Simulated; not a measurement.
{"formula": "SiC", "space_group": "P6_3mc", "property": "a dopant's or impurity's charge states, levels and formation energy", "of": {"defect": "interstitial F"}, "series": ["Guests between the atoms in SiC (P6_3mc)", "F between the atoms in different crystals"], "results": {"r²SCAN": {"method": {"name": "r²SCAN supercell at one k-point, searched from several starting structures in PBEsol, corrected for its size, and set against HSE06's band edges, with the energies of the states that are stable or nearly so from a larger supercell of 184 atoms", "program": "VASP 6.6.1 for the supercells and the alignment of the band edges, and our DFT code for the host's permittivities, gap in HSE06 and competing phases, with our own scripts for the search, the relaxations and the size correction", "known_error": "As it's run here, against 10 measured levels of interstitials (all in Si or Ge), this method was 0.08 eV off on average, or 7% of the gap (18% at worst), where guessing mid-gap is 27% off. Any that it didn't find in the gap (2) count as at its edge. That passed our mark. The tests of the method as it's run here weren't blind: the calculation, and our rules for which values count, were refined after results on those cases had been seen, though nothing was fitted to them. Formation energies were checked only for 8 interstitial 3d metals in Si, and were 0.43 eV (16%) from measured ones on average, and mostly too low.", "formation_energies": "They are VASP's, all raised by 0.01 eV, which is our DFT code's difference from it on single points at a charge of −1, each with its own elements. That is because VASP's PAW files here are lighter."}, "values": {"host_band_gap_in_HSE06_eV": 3.14, "stable_charges": [1, -1], "transition_levels": [{"charges": "+1/-1", "above_valence_band_eV": 0.99, "below_conduction_band_eV": 2.15}], "formation_energy_with_fermi_level_at_valence_band_top_eV": {"+1": 4.78, "-1": 6.75}, "formation_energy_with_fermi_level_in_mid_gap_eV": 5.19, "growth_for_these_energies": {"favours_the_defect": "most", "chemical_potentials_from_elements_at_0_K_eV": {"F": -4.09}, "in_equilibrium_with": ["elemental C", "solid SiF₄ from the Materials Project"]}}, "bader_charges": {"method": "Bader's partition of r²SCAN's density in our DFT code, on VASP's structures and spins, in units of e. They are usually much smaller than formal charges.", "by_the_cell's_charge": {"+1": {"guest": -0.81, "nearest_neighbours": [{"element": "Si", "count": 1, "mean_charge": 2.99, "in_the_perfect_crystal": 2.9}, {"element": "C", "count": 1, "mean_charge": -1.63, "in_the_perfect_crystal": -2.89}]}, "−1": {"guest": -0.98, "nearest_neighbours": [{"element": "Si", "count": 3, "mean_charge": 2.9, "in_the_perfect_crystal": 2.89}, {"element": "C", "count": 3, "mean_charge": -2.82, "in_the_perfect_crystal": -2.89}]}}}, "second_code": {"method": "Our DFT code repeated the stable states in r²SCAN as single points on VASP's structures and spins, with its own PAW files and its own energies of the elements. It then searched each for a lower electronic state, with the spin free and the atoms held. The structures, the band edges, any change in a larger supercell and any hydrogen-like estimate are taken from the first calculation, so those aren't checked.", "levels_above_valence_band": {"(+1/−1)": {"VASP_eV": 0.99, "dft_eV": 0.99, "difference_as_percent_of_the_gap": 0.1}}, "formation_energy_from_the_elements_in_mid_gap": {"VASP_eV": 1.09, "dft_eV": 1.1, "difference_as_percent": 0.9}, "search_by_charge": {"+1": "It found no state more than 0.05 eV lower.", "−1": "It found no state more than 0.05 eV lower."}}}, "HSE06": {"method": {"name": "HSE06 supercell at one k-point, with the atoms relaxed from where r²SCAN left them after a search in PBEsol, and corrected for its size, with r²SCAN's changes of energy in a larger supercell of 184 atoms", "program": "Our DFT code, after the semilocal runs in VASP 6.6.1, with our own scripts for the search, the relaxations and the size correction", "known_error": "As it's run here, against 9 measured levels of interstitials (all in Si or Ge), this method was 0.13 eV off on average, or 12% of the gap (28% at worst), where guessing mid-gap is 26% off. Any that it didn't find in the gap (2) count as at its edge. That missed our pass mark, since it lacked over a fifth of the levels. It gave no value for 1 more. The tests of the method as it's run here weren't blind: the calculation, and our rules for which values count, were refined after results on those cases had been seen, though nothing was fitted to them."}, "values": {"host_band_gap_eV": 3.14, "stable_charges": [1, -1], "transition_levels": [{"charges": "+1/-1", "above_valence_band_eV": 0.95, "below_conduction_band_eV": 2.19}]}}, "DD-RSH-CAM": {"method": {"name": "DD-RSH-CAM supercell at one k-point, with the atoms relaxed from where r²SCAN left them after a search in PBEsol, and corrected for its size, with r²SCAN's changes of energy in a larger supercell of 184 atoms", "program": "Our DFT code, after the semilocal runs in VASP 6.6.1, with our own scripts for the search, the relaxations and the size correction", "known_error": "As it's run here, against 9 measured levels of interstitials (all in Si or Ge), this method was 0.23 eV off on average, or 20% of the gap (54% at worst), and mostly too high, where guessing mid-gap is 26% off. Any that it didn't find in the gap (2) count as at its edge. That missed our pass mark, since it lacked over a fifth of the levels. It gave no value for 1 more. The tests of the method as it's run here weren't blind: the calculation, and our rules for which values count, were refined after results on those cases had been seen, though nothing was fitted to them."}, "values": {"host_band_gap_eV": 3.34, "stable_charges": [1, -1], "transition_levels": [{"charges": "+1/-1", "above_valence_band_eV": 1.09, "below_conduction_band_eV": 2.25}]}}}, "agreement": "The functionals r²SCAN, HSE06 and DD-RSH-CAM agree that this defect can turn positive (a donor level) or negative (an acceptor level), and that it is stable at a charge of +1 and −1. A level counts here however deep it is, and needn't dope the crystal. The one level that can be compared is (+1/−1): r²SCAN, HSE06 and DD-RSH-CAM put it 32%, 30% and 33% of the way up their gaps, and differ by 3% of the gap. These results aren't independent: the hybrids start from r²SCAN's structures and spins, or from each other's, and try no other charge, and r²SCAN takes HSE06's band edges.", "formation_energy_from_the_elements_in_mid_gap": {"about": "The guest comes from its element at 0 K, and any atom that it replaces returns to its own, so no compound limits their chemical potentials. The Fermi level is in the middle of HSE06's gap, and each method has its own lowest charge there. The elements have r²SCAN's structures and magnetic orders in each method, but for weak moments and moves worth under 0.05 eV, and any change that r²SCAN found in a larger supercell is added in each. Unless it's noted otherwise, the r²SCAN and rev-vdW-DF2 values are VASP's, shifted by our DFT code's difference from it on single points in r²SCAN. The HSE06 value comes from the same code and supercells as its levels, with no dispersion forces. The rev-vdW-DF2 value comes from single points in VASP on r²SCAN's structures and spins, at each charge within 0.5 eV of the lowest in r²SCAN. HSE06's and rev-vdW-DF2's formation energies haven't been checked against measurements.", "r²SCAN": {"program": "VASP, shifted towards our DFT code", "charge": -1, "energy_eV": 1.1}, "HSE06": {"program": "our DFT code", "charge": -1, "energy_eV": 1.14, "by_charge_with_fermi_level_at_valence_band_top_eV": {"+1": 0.8, "−1": 2.71}}, "rev-vdW-DF2": {"program": "VASP, shifted towards our DFT code", "charge": -1, "energy_eV": 0.95}, "agreement": {"on_the_sign": "they agree", "spread_eV": 0.19, "spread_as_percent_of_the_mean_size": 18}}, "explaining_quantities": {"about": "These are for the first supercell, and the charges that came out stable, except those whose energy is only an estimate. Each functional relaxes from the last one's structure, and stops once it's predicted to gain under 8 meV more (16 in r²SCAN, after its first step), so distances may be a few hundredths of an Å off its own minimum, or still the last one's. One k-point can split bonds that should be equal, by as much as 6% for a soft centre in a narrow gap, and so a splitting of that size doesn't show a real distortion. A guest's move off its site may be false too. Orbitals are Kohn–Sham ones at the supercell's one k-point, which misses the band edges, and count from that functional's own valence-band top with no correction for the cell's charge, so they aren't transition levels. The nearest atoms needn't all be bonded.", "host_band_edges_on_r²SCAN's_structure_with_the_mean_potentials_aligned": {"r²SCAN": {"valence_band_top_eV": 0.0, "conduction_band_bottom_eV": 2.61}, "HSE06": {"valence_band_top_eV": -0.48, "conduction_band_bottom_eV": 2.66}}, "host_static_permittivity_in_r²SCAN_principal_values": [9.8, 9.8, 10.4], "r²SCAN": {"moments_and_shares": "within VASP's atomic spheres", "by_charge": {"+1": {"nearest_atoms_Å": {"C": [1.47, 2.31], "Si": [1.7, 2.39]}, "largest_move_of_a_host_atom_Å": 0.71, "the_cell's_moment_μB": 0, "highest_filled_orbital": {"eV": -0.21, "percent_on_the_guest": 0}, "lowest_empty_orbital": {"eV": 2.82, "percent_on_the_guest": 4}}, "-1": {"no_atom_moved_in_this_functional": true, "nearest_atoms_Å": {"Si": [1.88, 1.88, 1.88], "C": [2.25, 2.25, 2.26, 2.3, 2.3, 2.3]}, "largest_move_of_a_host_atom_Å": 0.1, "the_cell's_moment_μB": 0, "highest_filled_orbital": {"eV": -0.04, "percent_on_the_guest": 0}, "lowest_empty_orbital": {"eV": 3.02, "percent_on_the_guest": 0}}}}, "HSE06": {"moments_and_shares": "Hirshfeld's and Voronoi's, in our DFT code", "by_charge": {"+1": {"nearest_atoms_Å": {"C": [1.47, 2.31], "Si": [1.7, 2.4]}, "largest_move_of_a_host_atom_Å": 0.69, "the_cell's_moment_μB": 0, "highest_filled_orbital": {"eV": -0.23, "percent_on_the_guest": 0}, "lowest_empty_orbital": {"eV": 3.38, "percent_on_the_guest": 1}}, "-1": {"nearest_atoms_Å": {"Si": [1.87, 1.87, 1.87], "C": [2.25, 2.25, 2.25, 2.3, 2.3, 2.3]}, "largest_move_of_a_host_atom_Å": 0.1, "the_cell's_moment_μB": 0, "highest_filled_orbital": {"eV": -0.06, "percent_on_the_guest": 0}, "lowest_empty_orbital": {"eV": 3.56, "percent_on_the_guest": 0}}}}, "DD-RSH-CAM": {"moments_and_shares": "Hirshfeld's and Voronoi's, in our DFT code", "by_charge": {"+1": {"nearest_atoms_Å": {"C": [1.46, 2.31], "Si": [1.69, 2.4]}, "largest_move_of_a_host_atom_Å": 0.69, "the_cell's_moment_μB": 0, "highest_filled_orbital": {"eV": -0.23, "percent_on_the_guest": 0}, "lowest_empty_orbital": {"eV": 3.6, "percent_on_the_guest": 1}}, "-1": {"nearest_atoms_Å": {"Si": [1.86, 1.86, 1.86], "C": [2.25, 2.25, 2.25, 2.3, 2.3, 2.3]}, "largest_move_of_a_host_atom_Å": 0.1, "the_cell's_moment_μB": 0, "highest_filled_orbital": {"eV": -0.07, "percent_on_the_guest": 0}, "lowest_empty_orbital": {"eV": 3.77, "percent_on_the_guest": 0}}}}}, "structure": {"host": {"relaxed_in": "r²SCAN", "relaxed_by": "our DFT code", "cell": {"a": 3.078, "c": 10.077}, "sites": [["Si", "2a", 0, 0, 0], ["Si", "2b", "1/3", "2/3", 0.2501], ["C", "2a", 0, 0, 0.1874], ["C", "2b", "1/3", "2/3", 0.4381]], "starting_structure": "a calculated one from the Alexandria database"}, "defect_in_r²SCAN": {"supercell_vectors_Å": [[0.0, 0.0, 10.077], [9.233, 5.331, 0.0], [0.0, 10.662, 0.0]], "the_16_nearest_atoms_from_the_guest_by_charge_Å": {"+1": [["C", 0.05, 0.37, 1.42], ["Si", 0.05, 0.34, -1.67], ["C", 0.05, -1.51, -1.74], ["Si", -1.56, -0.56, 1.72], ["Si", 1.66, -0.56, 1.71], ["C", -1.53, 1.27, -1.67], ["C", 1.63, 1.27, -1.66], ["Si", 0.05, 2.21, 1.64], ["C", -1.48, -2.28, 0.94], ["Si", -1.48, -2.3, -0.98], ["C", 1.58, -2.28, 0.93], ["Si", 1.59, -2.3, -0.98], ["C", -3.01, 0.36, 0.94], ["Si", -3.02, 0.35, -0.96], ["C", 3.11, 0.36, 0.94], ["Si", 3.12, 0.35, -0.96]], "-1": [["Si", -1.52, 0.88, -0.66], ["Si", 1.53, 0.88, -0.66], ["Si", 0.0, -1.76, -0.66], ["C", -1.6, 0.93, 1.28], ["C", 0.0, -1.85, 1.28], ["C", 1.61, 0.93, 1.28], ["C", -1.61, -0.93, -1.35], ["C", 0.0, 1.86, -1.35], ["C", 1.61, -0.93, -1.35], ["Si", -1.54, -0.89, 1.86], ["Si", 0.0, 1.78, 1.86], ["Si", 1.54, -0.89, 1.86], ["Si", -3.09, -1.79, -0.68], ["Si", 0.0, 3.57, -0.68], ["Si", 3.1, -1.79, -0.68], ["Si", -1.55, -0.9, -3.2]]}}}, "notes": {"on all the methods": ["Charges from +1 to −1 were calculated, in a supercell of 96 atoms whose images lie 10.1 Å apart. There, at one mean-value k-point, away from Γ, VASP relaxed 45 defect structures with PBEsol, and then, with r²SCAN, the best at each charge that the defect held. A relaxation stops, often at its first step in the second functional, once it is predicted to gain under 4 meV more in the first or 8 meV in the second (16 after its first step), and that gain is counted. One that runs out of steps may have up to 50 meV left. The size correction (after Kumagai and Oba) uses a static permittivity of 9.8 to 10.4 by axis. Of the structures in PBEsol, 24 began from random places, at charges of +1 and −1, and one of these came to no usable end. Where PBEsol left other forms near the best there, the lowest few were relaxed in r²SCAN too. Last, four in PBEsol began from the best structure of a nearby charge. That stage found no clearly lower state that is counted.", "Only its likeliest places and some random ones were calculated, so a lower one may have been missed.", "A guest that takes a host atom's site, and leaves that atom between the others, can count as this defect too, but the search often misses such forms. The values aren't compared with those of the two as separate defects, which may cost less.", "Only the nearest neighbours are listed, so longer bonds may be left out.", "Every value leaves out spin–orbit coupling, which in r²SCAN hardly changes the host's gap.", "The host was relaxed with its symmetry kept. On a coarser k-mesh that both codes took, VASP's gap with the supercell's PAW files differs from our DFT code's in HSE06 by +0.004 eV (+0.1%), and in DD-RSH-CAM by +0.027 eV (+0.8%).", "DD-RSH-CAM's share of exact exchange comes from the electronic permittivity in r²SCAN, and wasn't made self-consistent. Fitted to the screening in the random-phase approximation on r²SCAN's bands, its inverse range is 1.45 Å⁻¹.", "The search can still miss a lower structure. In 91 settled defects of a random sample, twelve further random starting structures at each charge that they held lowered the least energy at some Fermi level by over 0.1 eV in 11, in r²SCAN's first supercell. The median of those falls was 0.4 eV (17% of the gap), and the largest 1.9 eV. Counting unstable charges too, 27 of 424 states fell by over 0.1 eV. This record's values include no such further random structures.", "To scale any error here, 0.1 eV is 3.2% of this crystal's gap in HSE06. The tests and other runs of ours that the methods' notes cite mostly used earlier builds of the programs."], "on r²SCAN": ["Aligned by the mean electrostatic potential, HSE06's valence-band top lies 0.48 eV below r²SCAN's, and its conduction-band bottom 0.05 eV above r²SCAN's, whose gap is 2.61 eV with the supercell's settings. Unless it is said below, a deep level stays put while those edges move, so its depth changes by that edge's shift.", "With r²SCAN, VASP also relaxed the states that are stable or nearly so in a larger supercell, of 184 atoms whose images lie 13.0 Å apart, and corrected them likewise. That changed their energies by −0.10 eV at +1, −0.09 eV at 0 and −0.04 eV at −1. The results include those changes, while the structures are the first cell's. Any other charge takes the change of the nearest one that was repeated. Counting from the valence-band top, the first cell alone gave (+1/−1) at 0.96 eV.", "The level (+1/−1) takes more than one electron at once (negative U), and there the charge 0 lies 0.84 eV higher by a hydrogen-like estimate.", "At a charge of −1, it has 3 Si at 1.88 Å and 3 C at 2.25 Å. At a charge of +1, it has 1 C at 1.47 Å and 1 Si at 1.70 Å, and one Si atom has moved 0.7 Å away from it.", "From its element at 0 K, whatever else that would form, it costs 4.09 eV less.", "F₂ is taken as no richer than at 1000 K and 1 bar, and all else is at 0 K.", "HSE06 often makes so wide a gap too narrow, by a few tenths of an eV or, in the widest, by over 2 eV, so levels may lie further from one edge or both than is given, and one just inside the true gap may be missed. The edges' error also passes into the formation energies of charged states, and of those with a shallow or localised carrier.", "The chemical potentials rest on energies at 0 K in r²SCAN, by our DFT code, of the elements, the host and any competing phases, each relaxed within its symmetry and searched for lower magnetic states in small cells. Those phases were picked from lists of known and predicted crystals by earlier calculations and learned potentials' estimates, so one may have been missed. Unmeasured cells that seem to be only the host with a little of the guest weren't counted.", "The potentials depend on a compound that is made of molecules, and is counted as a solid at 0 K. If it's a gas in a real growth, the defect's cost could differ by an eV or more."], "on HSE06": ["Our DFT code then relaxed the perfect cell and three of the defect's structures in HSE06, on the same lattice. The perfect cell's atoms hardly moved. The valence-band top and the gap of 3.14 eV are HSE06's by our DFT code for the crystal's own cell, whose atoms were relaxed likewise, but on a k-mesh and with its symmetry kept. That hardly changed the gap.", "At each structure's end our DFT code searched for a lower electronic state, with the net spin free. The atoms were held in that search, so it can miss a state that is lower only once they have moved. For the states that count it found none more than 0.03 eV lower.", "With r²SCAN, VASP also relaxed the states that are stable or nearly so in a larger supercell, of 184 atoms whose images lie 13.0 Å apart, and corrected them likewise. That changed their energies by −0.10 eV at +1, −0.09 eV at 0 and −0.04 eV at −1. HSE06 wasn't run in that cell, and its energies at those charges are given the same changes. Any other charge takes the change of the nearest one that was repeated.", "As the Fermi level rises through the gap, the defect's charge goes from +1 to −1. (+1/−1) lies 0.95 eV above the valence-band top and 2.19 eV below the conduction-band bottom. It takes more than one electron at once (negative U), and there the charge 0 lies 0.80 eV higher by a hydrogen-like estimate.", "Counting from the valence-band top, the study from r²SCAN's energies, in the same gap, has (+1/−1) at 0.99 eV.", "At a charge of −1, it has 3 Si at 1.87 Å and 3 C at 2.25 Å. At a charge of +1, it has 1 C at 1.47 Å and 1 Si at 1.70 Å.", "The defect's own relaxation in HSE06 gained 0.01 eV at +1, 0.01 eV at 0 and 0.01 eV at −1.", "HSE06 often makes so wide a gap too narrow, by a few tenths of an eV or, in the widest, by over 2 eV, so levels may lie further from one edge or both than is given, and one just inside the true gap may be missed."], "on DD-RSH-CAM": ["Our DFT code then relaxed the perfect cell and three of the defect's structures in DD-RSH-CAM, on the same lattice. The perfect cell's atoms hardly moved. The valence-band top and the gap of 3.34 eV are DD-RSH-CAM's by our DFT code for the crystal's own cell, whose atoms were relaxed likewise, but on a k-mesh and with its symmetry kept. That hardly changed the gap. DD-RSH-CAM's share of exact exchange falls from 100% at short range to 15% at long range, which is the inverse of the crystal's electronic permittivity, and is half way between at 0.3 Å.", "At each structure's end our DFT code searched for a lower electronic state, with the net spin free. The atoms were held in that search, so it can miss a state that is lower only once they have moved. For the states that count it found none more than 0.03 eV lower.", "With r²SCAN, VASP also relaxed the states that are stable or nearly so in a larger supercell, of 184 atoms whose images lie 13.0 Å apart, and corrected them likewise. That changed their energies by −0.10 eV at +1, −0.09 eV at 0 and −0.04 eV at −1. DD-RSH-CAM wasn't run in that cell, and its energies at those charges are given the same changes. Any other charge takes the change of the nearest one that was repeated.", "As the Fermi level rises through the gap, the defect's charge goes from +1 to −1. (+1/−1) lies 1.09 eV above the valence-band top and 2.25 eV below the conduction-band bottom. It takes more than one electron at once (negative U), and there the charge 0 lies 0.94 eV higher by a hydrogen-like estimate.", "Counting from the valence-band top, the study from r²SCAN's energies, in HSE06's gap of 3.1 eV, has (+1/−1) at 0.99 eV. That puts (+1/−1) 2.15 eV below HSE06's conduction-band bottom.", "At a charge of −1, it has 3 Si at 1.86 Å and 3 C at 2.25 Å. At a charge of +1, it has 1 C at 1.46 Å and 1 Si at 1.69 Å.", "The defect's own relaxation in DD-RSH-CAM gained 0.02 eV at +1, 0.02 eV at 0 and 0.02 eV at −1."]}, "run_times": ["HSE06 single point, with a search for lower states, in our DFT code (96 atoms): 13 s on one H200.", "HSE06 relaxation, with a search for lower states, in our DFT code (96 atoms): 25 s on one H200.", "HSE06 band edges of the host in our DFT code, 2 runs (8 atoms): 10 to 11 s each on 16 vCPUs (AMD EPYC).", "HSE06 relaxation of the host's own cell in our DFT code (8 atoms): 11 s on 8 vCPUs (AMD EPYC).", "HSE06 relaxation, with a search for lower states, in our DFT code, 3 runs (97 atoms): 505 to 610 s each on 8 vCPUs (Intel Xeon).", "DD-RSH-CAM single point, with a search for lower states, in our DFT code (96 atoms): 26 s on one H200.", "DD-RSH-CAM relaxation, with a search for lower states, in our DFT code (96 atoms): 18 s on one H200.", "DD-RSH-CAM band edges of the host in our DFT code, 2 runs (8 atoms): 13 to 14 s each on 16 vCPUs (AMD EPYC).", "DD-RSH-CAM relaxation of the host's own cell in our DFT code (8 atoms): 19 s on 8 vCPUs (AMD EPYC).", "DD-RSH-CAM relaxation, with a search for lower states, in our DFT code, 3 runs (97 atoms): 717 to 1,162 s each on 8 vCPUs (Intel Xeon).", "HSE06 single point of a reference in our DFT code (2 atoms): 5 s on 8 vCPUs (AMD EPYC).", "r²SCAN single point, with a search for lower states, in our DFT code, 3 runs (96 to 97 atoms): 34 to 91 s each on 8 vCPUs (AMD EPYC, Intel Xeon).", "r²SCAN single point of a reference in our DFT code (2 atoms): 5 s on 8 vCPUs (AMD EPYC)."]}